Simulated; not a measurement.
{"formula": "NdTe2", "space_group": "P4/nmm", "property": "Seebeck coefficient against doping and temperature", "of": {"carriers": "holes"}, "method": {"name": "Boltzmann equation at a constant relaxation time, on r²SCAN's bands with spin–orbit coupling and without rVV10", "program": "VASP 6.6.1 and BoltzTraP2 26.3.1", "known_error": "In our tests on six undoped semimetals at 300 K, it had the wrong sign in four, and missed the measured coefficients by 9 to 177 μV/K. In later tests with our DFT code on ScAs and WSi₂, whose bands overlap by over 1 eV, it had the right signs, and missed their small coefficients by up to 7 μV/K. Our only test on a doped crystal whose bands overlap by over 0.1 eV in r²SCAN was Cu₃SbSe₄, which is really a semiconductor, and there it missed measured coefficients by up to 340 μV/K."}, "notes": ["The bands are VASP's, with its own PAW files, since our DFT code can't give spin–orbit coupling with the PAW files that we made to hold 4f in the core. So their gap without the coupling can differ from the ground state's.", "Each mass is that of one parabolic band with as many holes and the same conductivity or Seebeck coefficient. Those are of the holes alone, and count the undoped crystal's own among them. The Seebeck mass is null where no such band was found.", "While one sign of carrier conducts, the coefficient depends on how the relaxation time changes with energy, and not on its length. The second set of values has scattering in proportion to the density of states, which in doped crystals missed measurements by more, nearly always falling short, and sometimes had the wrong sign. Among undoped semimetals it had the measured sign in CoSi, NbP, NbAs, TaAs and ScAs, but on r²SCAN's bands not in Fe₂VAl.", "Doping only moves the Fermi level in the static crystal's bands, which is crude at 10²¹ per cm³. Phonon drag and polarons are left out, and whether the crystal can be so doped or so heated isn't calculated.", "The remaining notes are on the crystal's structure and ground state.", "Nd is calculated as trivalent, with its 4f electrons held in the core, so their moment and levels are left out. Its PAW file is pslibrary's, regenerated with an added f projector that was set by agreement with VASP.", "The ground state's values with spin–orbit coupling are our DFT code's without it, plus the changes that VASP finds in r²SCAN, since our DFT code can't add it with our PAW files that hold 4f electrons in the core."], "caution": "Some of these results are doubtful; see the notes after them.", "structure": {"origin_choice": 2, "cell": {"a": 4.498, "c": 9.087}, "sites": [["Nd", "2c", 0.25, 0.25, 0.2711], ["Te", "2a", 0.75, 0.25, 0], ["Te", "2c", 0.25, 0.25, 0.6305]], "relaxed_in": "r²SCAN+rVV10", "starting_structure": "a calculated one from the Materials Project"}, "values": {"net_doping_per_cm3": [1e+18, 1e+19, 1e+20, 1e+21], "seebeck_coefficient_microvolt_per_K": {"300 K": [0, 0, 1, 0], "600 K": [1, 1, 1, -1], "900 K": [1, 1, 1, -1]}, "seebeck_coefficient_with_scattering_by_density_of_states_microvolt_per_K": {"300 K": [9, 9, 8, 3], "600 K": [14, 14, 13, 4], "900 K": [15, 15, 15, 6]}, "seebeck_coefficient_by_axis_microvolt_per_K": {"a": {"300 K": [1, 1, 1, 0], "600 K": [2, 2, 1, -1], "900 K": [1, 1, 1, -1]}, "c": {"300 K": [-18, -18, -18, -4], "600 K": [-38, -38, -37, -3], "900 K": [-51, -51, -49, 0]}}, "conductivity_over_relaxation_time_1e18_per_ohm_m_s": {"300 K": [430, 430, 430, 430], "600 K": [430, 430, 430, 430], "900 K": [430, 430, 430, 430]}, "conductivity_over_relaxation_time_by_axis_1e18_per_ohm_m_s": {"a": {"300 K": [650, 640, 640, 640], "600 K": [640, 640, 640, 640], "900 K": [640, 640, 640, 640]}, "c": {"300 K": [5.2, 5.1, 5.0, 3.4], "600 K": [5.3, 5.3, 5.1, 3.8], "900 K": [5.6, 5.5, 5.3, 4.2]}}, "undoped_seebeck_coefficient_microvolt_per_K": {"300 K": 0, "600 K": 1, "900 K": 1}, "undoped_seebeck_coefficient_with_scattering_by_density_of_states_microvolt_per_K": {"300 K": 9, "600 K": 14, "900 K": 15}, "undoped_seebeck_coefficient_by_axis_microvolt_per_K": {"a": {"300 K": 1, "600 K": 2, "900 K": 1}, "c": {"300 K": -18, "600 K": -38, "900 K": -51}}, "undoped_conductivity_over_relaxation_time_1e18_per_ohm_m_s": {"300 K": 430, "600 K": 430, "900 K": 430}, "undoped_conductivity_over_relaxation_time_by_axis_1e18_per_ohm_m_s": {"a": {"300 K": 650, "600 K": 640, "900 K": 640}, "c": {"300 K": 5.2, "600 K": 5.3, "900 K": 5.6}}, "undoped_carriers_of_each_sign_per_cm3": {"300 K": 2.7e+21, "600 K": 2.7e+21, "900 K": 2.7e+21}, "fermi_level_below_the_valence_band_top_eV": {"300 K": [2.14, 2.15, 2.16, 2.33], "600 K": [2.15, 2.15, 2.16, 2.33], "900 K": [2.15, 2.15, 2.17, 2.33]}, "conductivity_mass_in_electron_masses": {"300 K": [0.36, 0.36, 0.36, 0.39], "600 K": [0.36, 0.36, 0.36, 0.38], "900 K": [0.36, 0.36, 0.36, 0.39]}, "seebeck_mass_in_electron_masses": {"300 K": [0.35, 0.34, 0.36, null], "600 K": [0.41, 0.41, 0.39, 0.26], "900 K": [0.38, 0.38, 0.37, 0.27]}, "highest_power_factor_over_relaxation_time_1e10_W_per_m_K2_s": {"300 K": 0.032, "600 K": 0.083, "900 K": 0.047}, "doping_at_that_power_factor_per_cm3": {"300 K": 2e+20, "600 K": 1e+17, "900 K": 1e+17}, "seebeck_coefficient_at_that_power_factor_microvolt_per_K": {"300 K": 1, "600 K": 1, "900 K": 1}, "overlap_of_these_bands_eV": 4.12}, "ground_state": {"method": "r²SCAN+rVV10", "program": "our DFT code", "energy_above_hull_meV_per_atom": 12, "magnetic_order_without_4f_moments": "none"}, "notes_on_the_results": {"notes": ["The undoped crystal's own electrons and holes change the coefficient by 10 μV/K or more up to 10²⁰ per cm³ at 300 K, up to 10²¹ at 600 K and up to 10²¹ at 900 K, and the second set's often at heavier doping and lower temperature too. Those values, of which some even have their sign reversed, hang on the overlap, and on giving electrons and holes the same relaxation time. r²SCAN can close a real gap.", "The bands have an overlap of 4.12 eV, against an overlap of 4.24 eV without spin–orbit coupling. A narrow gap or an overlap can change much with the method, and these results with it. The 4f electrons of Nd are held in the core. That leaves out their moments, which would scatter the carriers, and their levels, which may lie in the gap and trap them.", "Within 0.3 eV of their top, the valence bands have maxima at a point near k = (0.5, 0.5, 0.12) (2 valleys). Here k is in the reciprocal axes of the conventional cell. Valleys with a barrier of under 15 meV between them count as one.", "BoltzTraP2 interpolated the bands from 666 k-points that symmetry leaves distinct, and misses further points in and around the overlap by about 12 meV.", "If the real crystal has a gap, even HSE06 may leave it too narrow or closed, since the structure was relaxed without one, which can move the bonds that set it.", "The undoped values hang on the overlap, and the coefficient above all on the assumption that electrons and holes have the same relaxation time.", "The values without an axis are for grains of all orientations side by side. It can conduct under 5% as well along c as it does at best, so the coefficient there is of little use, and a few carriers of the other sign can set it.", "The highest power factor is sought among the dopings of 10¹⁷ to 10²¹ per cm³ that give the coefficient the carriers' own sign, and leave the Fermi level within 0.5 eV of the overlap. At 600 and 900 K it is still rising at one of those limits. At 300, 600 and 900 K its coefficient is under 100 μV/K in size, so the carriers' own conduction of heat would leave a poor thermoelectric."]}, "run_times": {"this_property": ["VASP, r²SCAN single point, 2 runs (6 atoms): 30 s (32 k-points, light settings) and 89 s (294 k-points) on 4 vCPUs (AMD EPYC).", "VASP, r²SCAN single point with band energies (6 atoms, 216 k-points, bands at 72 k-points): 3.3 min on 4 vCPUs (AMD EPYC).", "VASP, r²SCAN+SOC single point with band energies, 4 runs (6 atoms, 294 k-points): from 8.6 min (bands at 30 k-points) to 23 min (bands at 247 k-points) on 16 vCPUs (AMD EPYC), summing to 69 min.", "BoltzTraP2, band interpolation and Boltzmann transport (6 atoms, 15 bands, 666 irreducible k-points): 19 s on 4 vCPUs (AMD EPYC).", "BoltzTraP2, band interpolation and search for valleys (6 atoms, 15 bands, 666 irreducible k-points): 12 s on 4 vCPUs (AMD EPYC).", "Together these used 19 vCPU-hours."]}}